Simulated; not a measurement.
{"film": "amorphous In–Ga–Zn oxide (In:Ga:Zn = 1:3:6)", "defect": "a doubly ionised oxygen vacancy", "series": "Oxygen vacancies in whole cells of amorphous In–Ga–Zn oxides, from film to film", "method": "Plane-wave PAW DFT in our DFT code, at the one k-point (¼, ¼, ¼) and at the film's own fixed lattice. r²SCAN found the structures, with the middle of a smooth cutoff at 330 eV in the searches and then at 540 eV. HSE06, DD-PBE0 and HISS are single points at those structures, at 510 eV. DD-PBE0 has 1/ε∞ = 0.288 of exact exchange, by the film's calculated ε∞, and HISS is a double range-separated hybrid. An even number of electrons was relaxed without spin, and then tested for a lower magnetic state in r²SCAN, but not in the hybrids. \"HSE06, relaxed\" has each structure converged again in HSE06. The search alone was at the k-point (½, ½, ½). A site is named by the metals about its O in the perfect film. A vacancy's site is the O's place that is left over when all O are matched to those by the least movement. The vacancy was relaxed at every O, and again with each near O halfway into it. Further starts came from a learned potential, which relaxed nine hard shakes at every O, and annealed the 16 lowest sites for 16 ps at up to 900 K. The neutral vacancy was relaxed at every O and about the lowest ionised forms, with metals drawn together, but had no anneal of its own, which may raise the level. A neutral form counts only if it keeps its electrons, though one that gives them to the conduction band may lie lower. A minimum or a hop wasn't kept if its atoms that move over 0.5 Å (16 or more, for a neutral form) form a chain across the cell, and so join their own images. A glass can relax for good when it's disturbed. So at low or limiting minima the defect was undone and the film relaxed, and any gain of over 0.05 eV was added back there, and at each minimum that is nearer to that film than to the first. That test can miss a gain, so a low site may still owe some of its depth to one. It can also find a gain that a form hadn't taken, which puts that form too high. A vacancy's O was put back in its own place and in other holes, 24 of them for the lowest sites. A minimum's chain across the cell was counted from the first film. But once the search had ended, up to two refused minima of charge +2 were tested further, if they lay over 0.05 eV under the lowest and had no chain as counted from a film that had relaxed for good. Each was kept if it stayed that low after more tests for a gain, and also after allowing for its change against plain vacancies in a cell four times as large. A gain that those tests found was also added back at any kept minimum that is nearer to its film than to every earlier one. The table's energies are r²SCAN single points at 540 eV on the search's structures. An O's lowest minimum may also be one that the search for hops came upon, and the low sites were searched hardest. The cell's lowest were relaxed again at 540 eV. A linear fit of ours, of the hybrids' energies to interatomic distances, then picked any further minima of charge +2 that a hybrid might put under the lowest, and up to three of those were converged too. One was passed over if it lay in another relaxed film, or if its own or a neighbour's undoing showed a gain in r²SCAN, or by that fit one of over half its depth in a hybrid. No value is the fit's. A formation energy has the Fermi level at the same method's conduction edge, with the atoms at rest, counts O from ½O₂ and H from ½H₂, and has Kumagai and Oba's correction for a charge's images, as the mean over the cell's converged structures at that charge. The level is the Fermi level at which the lowest forms that were found at the two charges tie, wherever they lie in the cell. It's counted from that edge, so one in the gap is negative. Lengths, charges and harmonic wavenumbers are r²SCAN's. In, Ga and Zn count as bonded to O within 2.65, 2.35 and 2.5 Å, and to H within 2.45, 2.2 and 2.25. A bond to O is broken or made if it passes that by 0.15 Å on both sides.", "film's_making": "The film is modelled by 8 cubic, periodic and stoichiometric cells of 154 atoms, with no surface and no hydrogen of their own. A learned potential cooled each from a melt, at 10 K/ps from 1,900 to 700 K, at no pressure. r²SCAN relaxed the cells to zero pressure, though a cube keeps a shear stress of about 1 GPa, and aged them: it put a vacancy (neutral, and +2) or a proton at each O, or a hydride beside each metal atom, relaxed, undid that and relaxed again, and kept any form that was over 0.04 eV lower with no O–O or metal–metal bond. A wider search can still find lower ones. A sputtered or ALD film isn't made so, and its structure may differ.", "known_errors": "In six cells of different compositions, r²SCAN's search for the ionised vacancy went on with more starts at every O, about 65% more hops and a longer anneal at 1,000 K, which lowered the lowest site in two, by 0.05 and 0.15 eV (2 and 10% of the long-range barrier). None of those cells was of lowered density. A minimum that is nearer to several relaxed films than to the first takes the greatest of their gains, which may be too much. At the search's own sites every method takes r²SCAN's gain, which the lowest has in about a third of the cells. Some of a site's depth in a hybrid may be a gain of the film's that r²SCAN lacks. The remaining tests were of defects at single sites in such films. Forms in five compositions were relaxed again in cells eight times as large, in r²SCAN at the lower cutoff and with no new search. Some bare vacancies then gave their electrons to the band, and fell by 0.4 to 1.5 eV (30% of r²SCAN's gap or more), so the small cell can hold forms that a film wouldn't. They were all three neutral ones whose filled level lay within 0.3 eV of the conduction edge, three of 13 from there to 0.7, and seven of nine at +1 within 0.6, but none of 13 deeper forms. With electrons kept at the defect, 39 levels moved by 0.05 eV (root mean square; 4% of that gap), and 81 formation energies by 0.06, but 20 others, in which more than five atoms move over 0.5 Å, by 0.18 (15%). At the same structures, 16 r²SCAN levels differed in VASP by 0.04 eV, and 40 formation energies by 0.07 (root mean squares; 3 and 5% of the gap). From each method's conduction edge, 29 levels lay on average 0.57 eV higher in r²SCAN than in the RPA with G₀W₀'s edge, and 0.40 higher in HSE06 (19 and 14% of G₀W₀'s gap). DD-PBE0's and HISS's differed from the RPA's by 2 and 5% of it (root mean squares), though their gaps are 17% wider.", "lab_check": "We found no measured thermodynamic level or formation energy of this defect in an amorphous film, so those and their trends with composition are unchecked. In crystalline ZnO, each method makes the vacancy deep, with no stable +1 charge, as is observed. Its filled level's depth there was 32% (1.0 eV) less than its absorption peak's energy in HSE06, which misses our bar of 0.8 eV, and 9 to 11% less in DD-PBE0 and HISS. With no bar set, 53 neutral vacancies' filled levels in amorphous InGaZnO₄ were compared with the mean optical depths of states in two sorts of transistor, which were put down to vacancies only by comparison with DFT. On average HSE06's were 17 and 31% too shallow, DD-PBE0's 36 and 13% too deep, and HISS's within 15%. HSE06's gap of amorphous InGaZnO₄ is 21% under measured ones, and DD-PBE0's and HISS's are 8 to 9% over.", "cell": {"name": "cell 8", "atoms": "In7 Ga21 Zn42 O84", "side_Å": 12.48, "film's_density_g/cm³": 5.44, "defects_per_cm³": "5e+20"}, "table_in_r²SCAN": {"columns": "the O that was taken out and its metals; after a plain relaxation, the O whose place is vacant, the furthest move of an atom in Å and the energy; and the energy of the lowest minimum that was found with the first O's place vacant. Energies are in eV, over the table's lowest.", "rows": ["70 InZn3 70 1.2 1.85 1.85", "71 Ga2Zn2 71 1.0 1.62 1.62", "72 Zn4 72 1.1 3.16 2.08", "73 GaZn2 106 2.6 0.89 1.22", "74 GaZn3 74 1.5 2.40 2.40", "75 Ga2Zn2 75 0.9 1.55 1.51", "76 Ga2Zn 76 0.8 2.74 1.87", "77 Ga2Zn 77 0.6 4.04 4.04", "78 GaZn3 78 1.0 1.95 1.83", "79 GaZn3 79 1.1 2.25 2.25", "80 InZn3 80 0.8 0.74 0.53", "81 GaZn3 81 1.5 0.84 0.74", "82 InGa2Zn 82 1.3 1.96 1.96", "83 GaZn2 71 2.1 1.62 2.59", "84 GaZn3 84 0.9 1.27 0.30", "85 Zn4 85 1.2 1.33 1.28", "86 Ga2Zn2 86 0.7 4.66 4.66", "87 Zn4 87 1.3 1.15 1.02", "88 GaZn2 88 1.1 2.59 2.59", "89 Ga2Zn 89 0.8 2.52 2.42", "90 InZn2 90 0.8 1.87 1.75", "91 Ga2Zn 91 0.8 3.58 3.58", "92 Ga3 92 1.2 2.39 1.98", "93 InZn3 93 0.8 1.69 1.67", "94 In3 94 0.9 1.38 1.33", "95 Ga2Zn2 95 1.3 2.64 2.64", "96 Ga2Zn 96 0.9 1.29 1.29", "97 InGaZn2 97 1.0 2.20 2.20", "98 InZn3 98 0.7 1.79 1.57", "99 GaZn2 99 0.8 2.50 1.82", "100 Zn3 106 1.9 1.01 1.46", "101 InGaZn 101 0.7 1.36 0.74", "102 InGaZn 116 2.3 1.55 1.65", "103 Ga2Zn 103 1.2 3.09 2.78", "104 InZn3 104 1.0 1.22 1.22", "105 InZn3 105 0.9 2.45 1.86", "106 GaZn2 106 1.0 0.78 0.00", "107 InGa2 107 0.8 2.99 2.67", "108 GaZn2 108 1.7 0.64 0.64", "109 InZn2 109 0.6 1.54 1.53", "110 GaZn3 110 0.6 3.32 3.32", "111 InZn3 111 0.6 1.55 1.46", "112 InZn2 112 1.9 1.68 1.68", "113 Ga2Zn 113 1.1 1.81 1.14", "114 Zn4 114 1.1 2.49 2.49", "115 Zn4 115 0.6 2.18 1.96", "116 Ga2Zn 116 1.2 1.55 1.55", "117 Zn4 117 0.9 2.14 2.14", "118 In2Zn 118 0.6 2.59 2.21", "119 GaZn3 119 0.7 2.40 2.40", "120 GaZn2 120 1.3 1.40 1.39", "121 Ga2Zn 121 1.3 1.88 1.49", "122 InGaZn2 122 0.9 1.73 1.65", "123 GaZn2 123 1.4 2.61 2.61", "124 Zn3 124 1.2 2.82 2.82", "125 InGaZn 125 1.1 1.62 1.29", "126 GaZn2 126 1.6 2.20 2.20", "127 GaZn3 127 0.8 2.96 2.96", "128 In2Zn2 128 0.8 1.55 0.67", "129 Ga2Zn 129 1.0 2.74 2.74", "130 GaZn2 130 1.4 1.98 1.98", "131 InGaZn2 131 1.0 2.59 2.59", "132 GaZn3 132 1.1 1.50 1.50", "133 In2Ga 133 1.1 0.67 0.65", "134 GaZn3 134 1.3 2.37 2.37", "135 Ga3 106 1.6 1.52 1.58", "136 InGaZn 136 0.9 2.68 2.68", "137 InGaZn 137 0.4 2.90 1.67", "138 InGa2 138 0.9 2.19 1.97", "139 GaZn2 139 0.9 1.69 1.08", "140 GaZn3 140 1.1 2.68 1.97", "141 InGaZn2 94 2.8 1.38 2.45", "142 In2Zn2 142 1.3 1.68 1.66", "143 Ga2Zn 143 1.6 2.53 2.52", "144 GaZn3 144 0.8 2.08 1.79", "145 InZn2 145 0.8 1.67 0.90", "146 Ga2Zn 146 0.8 2.87 1.97", "147 Ga2Zn 147 1.1 2.35 2.03", "148 InGaZn 148 0.9 1.73 1.67", "149 Zn3 149 0.7 1.24 0.79", "150 InGaZn2 150 0.5 2.16 1.93", "151 GaZn2 151 1.2 1.01 1.01", "152 GaZn2 152 0.6 2.00 1.45", "153 Ga2Zn 153 0.9 1.75 1.75"], "after_a_plain_relaxation": {"mean_eV": 2.02, "standard_deviation_eV": 0.75, "mean_by_metals_eV": {"InZn3": "1.61 at 7 sites", "GaZn2": "1.68 at 13 sites", "InZn2": "1.69 at 4 sites", "Zn3": "1.69 at 3 sites", "InGaZn": "1.97 at 6 sites", "InGaZn2": "2.01 at 5 sites", "Zn4": "2.07 at 6 sites", "GaZn3": "2.17 at 12 sites", "Ga2Zn": "2.48 at 14 sites", "Ga2Zn2": "2.62 at 4 sites"}}}, "cell's_gap_eV": {"r²SCAN": 1.4, "HSE06": 2.58, "DD-PBE0": 3.66, "HISS": 3.5, "HSE06, relaxed": 2.62}, "lowest_at_charge_+2": [{"site": "O 106 (GaZn2)", "its_metals_in_the_perfect_film_(and_how_many_O_each_has)": "Ga at 1.84 Å (4 O), Zn at 1.93 Å (4 O), Zn at 1.98 Å (4 O)", "film's_change": {"furthest_move": "O by 1.54 Å", "move_over_0.5_Å": "8 O, 2 Ga, 9 Zn and 1 In", "bonds_broken": "1 Ga–O and 9 Zn–O", "bonds_made": "2 In–O, 2 Ga–O and 11 Zn–O"}, "atoms_within_3.5_Å_xyz": "O 0.30 0.03 -1.67; Zn -1.02 1.24 -0.86; Zn 0.69 -1.65 -0.54; O 0.51 -1.24 1.42; Ga -1.28 -0.75 1.56; O -2.49 -0.21 0.14; O -0.21 2.61 0.29; O -1.09 -2.44 -0.61; Zn 2.35 -0.49 1.59; O -1.25 0.85 2.49; Zn 2.34 0.64 -1.66; O 2.98 0.61 0.20; Ga -0.28 2.35 2.11; Ga -2.54 -1.57 -1.22; Zn 2.09 2.43 0.49; Ga -0.55 -0.55 -3.27; O 2.32 -2.06 -1.45", "formation_energy_eV": {"r²SCAN": 2.23, "HSE06": 2.59, "DD-PBE0": 3.56, "HISS": 3.73, "HSE06, relaxed": 2.62}}, {"site": "O 106 (GaZn2)", "its_metals_in_the_perfect_film_(and_how_many_O_each_has)": "Ga at 1.84 Å (4 O), Zn at 1.93 Å (4 O), Zn at 1.98 Å (4 O)", "film's_change": {"furthest_move": "O by 1.55 Å", "move_over_0.5_Å": "5 O, 2 Ga, 6 Zn and 1 In", "bonds_broken": "1 Ga–O and 6 Zn–O", "bonds_made": "2 In–O, 2 Ga–O and 7 Zn–O"}, "atoms_within_3.5_Å_xyz": "O 0.27 -0.12 -1.71; O 0.47 -1.25 1.38; Zn 0.60 -1.76 -0.56; Zn -0.38 1.63 -1.16; Ga -1.34 -0.75 1.53; O -2.67 -0.41 0.22; Zn 2.34 -0.55 1.52; Zn 2.29 0.32 -1.66; O -1.17 -2.52 -0.63; O -1.25 0.83 2.49; O -0.95 2.86 0.34; O 3.06 0.57 0.15; O 1.52 2.38 -1.33; Ga -0.43 2.40 2.01; Ga -2.60 -1.60 -1.22; Zn 2.28 2.37 0.43; O 2.31 -2.01 -1.45; Ga -0.62 -0.58 -3.31; O 1.40 2.24 2.22", "formation_energy_eV": {"r²SCAN": 2.27, "HSE06": 2.63, "DD-PBE0": 3.59, "HISS": 3.7, "HSE06, relaxed": 2.67}}], "lowest_at_charge_0,_from_204_starts": [{"site": "O 128 (In2Zn2)", "trapped_electrons": {"of_the_highest_filled_level": "In with 3 O has 23% (and gains 0.73 e), Zn with 3 O has 19% (and gains 0.38 e)", "closest_of_those_metals": "In–Zn at 2.55 Å, against 2.98 in the perfect film"}, "film's_change": {"furthest_move": "O by 1.61 Å", "move_over_0.5_Å": "6 O", "bonds_broken": "1 In–O and 1 Zn–O", "bonds_made": "1 Ga–O and 3 Zn–O"}, "atoms_within_3.5_Å_xyz": "Zn 0.23 0.50 -1.66; Zn 1.04 -0.98 1.05; In -0.37 1.10 1.47; O -0.43 -1.37 -1.51; O -0.81 -1.73 1.45; In -2.07 -1.23 -0.21; O 0.10 2.26 -0.89; O -2.32 0.66 0.60; O 2.20 -1.86 -0.31; O 2.05 0.34 -2.28; Zn 0.84 -2.90 -1.28", "formation_energy_eV": {"r²SCAN": 2.85, "HSE06": 2.57, "DD-PBE0": 2.64, "HISS": 2.98, "HSE06, relaxed": 2.57}}, {"site": "O 145 (InZn2)", "trapped_electrons": {"of_the_highest_filled_level": "In with 4 O has 29% (and gains 0.80 e), Zn with 3 O has 14% (and gains 0.28 e)", "closest_of_those_metals": "In–Zn at 2.79 Å, against 3.38 in the perfect film"}, "film's_change": {"furthest_move": "O by 0.76 Å", "move_over_0.5_Å": "1 O and 1 Zn", "bonds_made": "1 Ga–O and 1 Zn–O"}, "atoms_within_3.5_Å_xyz": "Zn 1.55 -0.55 0.45; In 0.16 0.89 -1.49; Zn -1.23 1.26 2.07; O 0.72 1.00 2.50; Zn 1.33 2.29 1.11; O -0.54 -2.77 -0.94; O 1.71 2.40 -0.83; O 1.62 -1.92 1.76; O -2.53 -0.20 1.73; O -0.54 2.88 0.95; O 2.47 -1.69 -1.06; O -1.81 0.31 -2.90; Ga 1.14 -2.76 -1.78", "formation_energy_eV": {"r²SCAN": 2.89, "HSE06": 2.65, "DD-PBE0": 2.71, "HISS": 3.05, "HSE06, relaxed": 2.65}}], "level_(+2/0)_from_the_conduction_edge_eV": {"r²SCAN": 0.31, "HSE06": -0.01, "DD-PBE0": -0.46, "HISS": -0.36, "HSE06, relaxed": -0.03}, "methods_agree_on_its_sign": false, "notes": ["In the search, the defect was undone at 39 minima of charge +2, and the film gained under 0.05 eV at each.", "At 540 eV, 1 of the search's low minima became the same structure as another, which is counted once."], "run_times": ["rough r²SCAN relaxations of a search, in our DFT code, 108 runs (153 atoms): 95 to 1,877 s each on 4 vCPUs (AMD EPYC, Intel Xeon).", "relaxations with a learned potential, and not DFT, 2 runs (153 atoms): 66 to 69 s each on one shared H100.", "anneals by molecular dynamics, and relaxations with a learned potential, and not DFT, 2 runs (153 atoms): 132 to 187 s each on one shared H100.", "r²SCAN single points at the search's sites, with the search for lower states, in our DFT code, 6 runs (153 atoms): 57 to 160 s each on one H100.", "r²SCAN relaxation and single point, in our DFT code, 10 runs (153 atoms): 127 to 891 s each on 8 vCPUs (AMD EPYC, Intel Xeon).", "single points in HSE06, DD-PBE0, HISS, with the search for lower states, in our DFT code, 18 runs (153 atoms): 38 to 57 s each on one H100.", "HSE06 relaxation and single point, in our DFT code, 10 runs (153 atoms): 20 to 29 s each on one H100.", "r²SCAN relaxation and single point, in our DFT code (154 atoms): 11 s on one H200.", "single points in HSE06, DD-PBE0, HISS, with the search for lower states, in our DFT code (154 atoms): 34 s on one H200.", "HSE06 relaxation and single point, in our DFT code (154 atoms): 21 s on one H200.", "rough r²SCAN relaxations of a search, in our DFT code (154 atoms): 61 s on 8 vCPUs (AMD EPYC).", "single points in r²SCAN, HSE06, DD-PBE0, HISS, with the search for lower states, in our DFT code (154 atoms): 93 s on one H200.", "single points in HSE06, with the search for lower states, in our DFT code (154 atoms): 31 s on one H200.", "the whole cell's rough r²SCAN force constants, by finite differences, in our DFT code, 16 runs (153 atoms): 105 to 161 s each on one H100.", "r²SCAN saddle search and single point, in our DFT code, 8 runs (153 atoms): 265 to 834 s each on 8 vCPUs (Intel Xeon).", "HSE06 saddle search and single point, in our DFT code, 7 runs (153 atoms): 24 to 42 s each on one H100.", "the molecule O₂ in each method, in our DFT code (2 atoms): 270 s on 8 vCPUs (AMD EPYC)."]}